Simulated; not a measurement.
{"formula": "Tl2PdBr2Cl2", "space_group": "Cmmm", "property": "effective masses", "method": {"name": "r²SCAN+rVV10 without spin–orbit coupling or phonons, as the bare bands' conductivity masses, averaged over each edge's carriers at 300 K", "program": "The DFT code and BoltzTraP2 26.3.1"}, "notes": ["A carrier's mass is the harmonic mean over directions.", "The distance to the next band is the least at one k-point, among the states within 0.1 eV of the edge.", "Spin–orbit coupling on its heavy atoms can change the masses markedly.", "Coordinates of k are in the reciprocal axes of the conventional cell."], "caution": "Some of these results are doubtful; see the notes after them.", "structure": {"cell": {"a": 9.731, "b": 10.631, "c": 4.213}, "sites": [["Tl", "4e", 0.25, 0.25, 0], ["Pd", "2c", 0.5, 0, 0.5], ["Br", "4h", 0.2475, 0, 0.5], ["Cl", "4j", 0, 0.2825, 0.5]], "relaxed_in": "r²SCAN+rVV10", "starting_structure": "a calculated one, made by putting other elements into a structure from the Materials Project or the Crystallography Open Database and relaxing it with the learned potential PET-OMat"}, "values": {"electron_mass_mₑ": 0.75, "electron_masses_by_direction_mₑ": {"along a": 0.47, "along b": 0.63, "along c": 3.4}, "electron_density_of_states_mass_mₑ": 0.94, "effective_density_of_conduction_states_at_300_K_per_cm3": 2.3e+19, "conduction_bottom_at": "zone-boundary point k = (0, 1, 0)", "distance_to_the_next_conduction_band_eV": 2.8, "hole_mass_mₑ": 0.55, "hole_masses_by_direction_mₑ": {"along c": 0.41, "along b": 0.51, "along a": 0.9}, "hole_density_of_states_mass_mₑ": 0.54, "effective_density_of_valence_states_at_300_K_per_cm3": 1e+19, "valence_top_at": "Γ", "distance_to_the_next_valence_band_eV": 0.53}, "ground_state": {"method": "r²SCAN+rVV10", "program": "dft", "energy_above_hull_meV_per_atom": 10, "magnetic_order": "none"}, "notes_on_the_results": {"notes": ["The gap of these bands, 0.74 eV, is well under HSE06's with spin–orbit coupling, 1.56, so their edges may be other states than the real ones, or have other shapes.", "The remaining notes are on the crystal's structure and ground state.", "In our tests on compounds of Rh, Ir, Pd, Pt or Au with oxygen or a halogen, so narrow a gap in r²SCAN+rVV10 was typically 45 to 65% narrower than HSE06's, which may itself be too wide."], "on_the_method": {"known_error": "These bands' gap is far from HSE06's, which our tests don't cover, and a light band's mass can then be off by a factor of two or more."}}, "run_times": {"this_property": ["r²SCAN+rVV10 single point with band energies, 2 runs (7 atoms, 120 k-points): 8 s (bands at 52 k-points) and 8 s (bands at 50 k-points) on 4 vCPUs (AMD EPYC).", "r²SCAN+rVV10 single point with band energies, 4 runs (7 atoms, 120 k-points): from 6 s (bands at 249 k-points) to 9 s (bands at 320 k-points) on 16 vCPUs, summing to 30 s.", "BoltzTraP2, band interpolation and Boltzmann transport (7 atoms, 2 bands, 492 irreducible k-points): 13 s on 4 vCPUs (AMD EPYC).", "Together these used 9.9 vCPU-minutes."]}}